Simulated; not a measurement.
{"formula": "Ba2Ag2Au4Al", "space_group": "I4/mmm", "property": "Bader charges", "method": {"name": "r²SCAN, with Bader's analysis of the density", "program": "our DFT code", "known_error": "In our tests on over 100 crystals, our DFT code's and VASP's mean charges of an element differed by 0.01 e in the median, and by about 0.3 e at most, in perchlorates, where our DFT code's match a calculation with all the electrons."}, "notes": ["A Bader charge is not an oxidation state: in a salt it's usually smaller, and in an alloy it also counts how the atoms share the space.", "Our own script averages the atoms' charges, and gives any maximum of the density on a bond between two like atoms of a non-metal or metalloid to those atoms.", "Electrons between the atoms, as in an electride, count as an atom's unless the density has a maximum there.", "The values leave out spin–orbit coupling."], "values": {"mean_charges_e": {"Ba": 1.36, "Ag": -0.28, "Au": -0.95, "Al": 1.63}, "mean_basin_volumes_Å3": {"Ba": 24.6, "Ag": 23.1, "Au": 28.6, "Al": 9.2}}, "structure": {"cell": {"a": 7.02, "c": 8.886}, "sites": [["Ba", "4d", 0, 0.5, 0.25], ["Ag", "4e", 0, 0, 0.3134], ["Au", "8h", 0.262, 0.262, 0], ["Al", "2a", 0, 0, 0]], "relaxed_in": "r²SCAN", "starting_structure": "a calculated one from the Alexandria database"}, "ground_state": {"method": "r²SCAN", "program": "our DFT code", "energy_above_hull_meV_per_atom": 112, "magnetic_order": "none"}, "run_times": {"this_property": ["Our DFT code, r²SCAN single point with Bader charges (9 atoms, 432 k-points): 42 s on 4 vCPUs (Intel Xeon)."]}}